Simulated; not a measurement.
{"formula": "CaAgAsO4", "space_group": "I-4", "property": "phonon spectrum", "method": {"name": "harmonic phonons by finite displacements in r²SCAN", "program": "Our DFT code for the forces and phonopy 4.13 for the interpolation, with our own scripts for the force constants and sums", "known_error": "In our tests of r²SCAN, 11 of 136 crystals with a measured structure had an imaginary mode, and in 7 crystals whose lowest mode was at 20i to 73i cm⁻¹, VASP's lay within 9 cm⁻¹ of it."}, "notes": ["The LO–TO splitting is from Born charges and ε∞ found by perturbation theory in our DFT code with r²SCAN.", "The optical frequencies at Γ are without the shift of the longitudinal modes.", "The zone's boundary is listed only where a wave doubles the cell.", "A negative frequency is an imaginary one.", "Wavevectors q are in the reciprocal axes of the conventional cell.", "The remaining notes are on the crystal's structure and ground state.", "r²SCAN puts Cu's and Ag's filled d levels too high, so such a compound's gap is typically 0.8 to 1.5 eV too narrow, and can close."], "caution": "Some of these results are doubtful; see the notes after them.", "values": {"has_imaginary_modes": true, "most_imaginary_frequency_cm-1": -20, "most_imaginary_at": "q = (3/5, 1/5, 0)", "highest_frequency_cm-1": 854, "optical_frequencies_at_gamma_cm-1": [56, 77, 77, 141, 141, 194, 276, 276, 282, 339, 346, 424, 443, 443, 785, 803, 803, 816], "highest_longitudinal_frequency_at_gamma_cm-1": 854, "frequencies_at_zone_boundary_cm-1": {"q = (1/2, 0, 1/2)": [22, 43, 46, 68, 74, 90, 119, 138, 212, 236, 275, 287, 332, 353, 434, 456, 482, 794, 812, 819, 838], "q = (1/2, 1/2, 0)": [26, 43, 48, 49, 73, 94, 94, 176, 214, 233, 253, 281, 335, 362, 437, 447, 483, 799, 817, 819, 835], "q = (0, 0, 1)": [29, 30, 30, 72, 72, 114, 114, 122, 144, 276, 276, 276, 341, 358, 458, 458, 466, 808, 808, 818, 847]}, "dispersion_cm-1": {"(ζ, 0, 0)": {"ζ = 0": [0, 0, 0, 56, 77, 87, 141, 141, 194, 276, 282, 293, 339, 346, 424, 443, 503, 785, 803, 816, 854], "ζ = 1/6*": [-22, 29, 43, 63, 76, 90, 130, 137, 204, 276, 280, 282, 338, 349, 427, 442, 502, 786, 804, 817, 852], "ζ = 1/4*": [-22, 34, 53, 72, 78, 94, 121, 133, 211, 266, 276, 282, 337, 351, 430, 440, 501, 788, 806, 818, 849], "ζ = 1/2*": [6, 40, 52, 74, 78, 94, 117, 136, 203, 249, 277, 285, 332, 352, 434, 446, 495, 795, 816, 820, 837], "ζ = 3/4*": [3, 34, 51, 69, 75, 96, 109, 134, 167, 267, 276, 285, 335, 353, 441, 455, 484, 804, 814, 819, 838], "ζ = 1": [29, 30, 30, 72, 72, 114, 114, 122, 144, 276, 276, 276, 341, 358, 458, 458, 466, 808, 808, 818, 847]}, "(ζ, ζ, 0)": {"ζ = 0": [0, 0, 0, 56, 77, 87, 141, 141, 194, 276, 282, 293, 339, 346, 424, 443, 503, 785, 803, 816, 854], "ζ = 1/24*": [-11, 8, 21, 57, 78, 87, 139, 141, 196, 275, 282, 292, 339, 347, 425, 442, 503, 786, 803, 816, 853], "ζ = 1/8*": [19, 22, 42, 65, 80, 85, 127, 139, 204, 272, 282, 283, 339, 349, 427, 442, 501, 786, 805, 817, 851], "ζ = 1/4*": [31, 37, 58, 78, 85, 87, 101, 141, 218, 258, 265, 281, 339, 355, 432, 442, 495, 790, 810, 820, 844], "ζ = 3/8*": [28, 41, 57, 66, 74, 91, 96, 161, 222, 237, 256, 281, 336, 360, 436, 445, 487, 796, 814, 820, 838], "ζ = 1/2": [26, 43, 48, 49, 73, 94, 94, 176, 214, 233, 253, 281, 335, 362, 437, 447, 483, 799, 817, 819, 835]}, "(0, 0, ζ)": {"ζ = 0": [0, 0, 0, 67, 77, 77, 141, 141, 243, 276, 276, 282, 346, 372, 425, 443, 443, 803, 803, 816, 851], "ζ = 1/4*": [-20, -20, 22, 65, 77, 77, 137, 137, 227, 276, 276, 287, 342, 371, 432, 444, 444, 803, 803, 816, 850], "ζ = 5/12*": [-25, -25, 41, 62, 76, 76, 130, 130, 208, 277, 277, 288, 339, 368, 442, 447, 447, 804, 804, 815, 848], "ζ = 1/2*": [-23, -23, 47, 65, 75, 75, 127, 127, 197, 277, 277, 286, 338, 366, 447, 449, 449, 804, 804, 815, 848], "ζ = 3/4*": [21, 21, 39, 71, 71, 99, 118, 118, 165, 277, 277, 280, 340, 360, 455, 455, 461, 807, 807, 817, 847], "ζ = 1": [29, 30, 30, 72, 72, 114, 114, 122, 144, 276, 276, 276, 341, 358, 458, 458, 466, 808, 808, 818, 847]}}, "density_of_states": {"bin_width_cm-1": 50, "percent_of_modes": [9, 18, 8, 3, 6, 12, 6, 4, 6, 8, 0, 0, 0, 0, 0, 4, 15, 0], "percent_imaginary": 1.9}, "mean_frequency_cm-1": null, "zero_point_energy_meV_per_atom": null, "vibrational_entropy_J_per_K_mol_atoms": null, "isochoric_heat_capacity_J_per_K_mol_atoms": null}, "structure": {"cell": {"a": 5.619, "c": 7.868}, "sites": [["Ag", "2a", 0, 0, 0], ["Ca", "2b", 0, 0, 0.5], ["As", "2c", 0, 0.5, 0.25], ["O", "8g", 0.1671, 0.3138, 0.3696]], "relaxed_in": "r²SCAN", "starting_structure": "a calculated one from the Alexandria database"}, "ground_state": {"method": "r²SCAN", "program": "our DFT code", "energy_above_hull_meV_per_atom": 110, "magnetic_order": "none"}, "notes_on_the_results": {"notes": ["The force constants are from frozen waves at 4 distinct wavevectors, on a superlattice that is at least 11 Å across. One more wave was calculated, where the interpolation was imaginary.", "There are imaginary modes at 1 of the 5 wavevectors that were calculated. The lowest calculated mode is 20i cm⁻¹ at q = (3/5, 1/5, 0). It has 34% of its kinetic energy on Ag, 31% on O and 29% on Ca. So the crystal would probably distort at 0 K, unless zero-point motion prevents it. Heat can make such a structure stable, which harmonic phonons can't show. The interpolation between the waves goes down to 33i cm⁻¹, which may be its own error.", "At q = (3/5, 1/5, 0) it gave 33i, and a frozen wave 20i.", "The sums over the modes don't count as values, since they need every mode to be real. With every imaginary mode, which is 1.9% of all, taken as a real one of the same size, the sums over the zone give a mean frequency of 330 cm⁻¹, a zero-point energy of 61.4 meV per atom, and at 298 K an entropy of 28.5 and a heat capacity of 19.4 J/(K·mol of atoms). The lowest gap in the spectrum runs from 293 to 331 cm⁻¹.", "The dispersion's lines are in the reciprocal axes of the conventional cell, and run from Γ up to the wave that doubles the primitive cell. A point with * is interpolated, which is least sure for the lowest branches, and can make a real mode imaginary. At ζ = 0 the longitudinal modes have their shift for that direction. A mode with * that lies below the lowest calculated one may be the interpolation's own error. Here the interpolation may well make the lowest modes too soft.", "The remaining notes are on the crystal's structure and ground state.", "The crystal lies 110 meV per atom above another structure of this formula, one from the Materials Project in space group Cmcm."]}, "run_times": {"this_property": ["Our DFT code, r²SCAN single point, 14 runs (7 atoms): from 16 s to 34 s (both of those: 6×6×6 k-mesh) on 4 vCPUs (Intel Xeon), summing to 6.4 min.", "Our DFT code, r²SCAN single point, 49 runs: from 6 s (14 atoms, 108 k-points) to 75 s (35 atoms, 45 k-points) on 16 vCPUs, summing to 16 min.", "Our DFT code, r²SCAN DFPT permittivity and Born charges with their ground state (7 atoms, 5×5×5 k-mesh, further k-points of its own for the field's response): 10 s on 16 vCPUs (AMD EPYC).", "phonopy, phonon spectrum and thermal properties from given force constants (7 atoms): 3 s on 4 vCPUs (AMD EPYC).", "phonopy, phonon density of states from given force constants (7 atoms): 2 s on 4 vCPUs (AMD EPYC).", "phonopy, phonon dispersion from given force constants (7 atoms): 2 s on 4 vCPUs (AMD EPYC).", "Together these used 4.8 vCPU-hours."]}}